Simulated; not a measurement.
{"series": "H replaced by Cl (1 for each (1×1) cell), on H-ended (100) faces of the class: group IV", "what_changes": "the material, and with it the slab's cell and thickness", "about": "These values are gathered from the members' own records, and the series may have further members that aren't given here. A pair of members is compared in the methods that have both. The methods disagree on it if two put it in opposite orders, each by more than any stated margin, and it's otherwise too close to tell if one is within that margin. Signs are counted likewise. A percentage is null where the mean size is within the margin. Agreement between methods doesn't show that they're right.", "quantities": [{"quantity": "the mean energy of H(surface) + HCl(g) → Cl(surface) + H₂(g), in eV", "methods_and_checks": ["r²SCAN+rVV10, on the lowest structures that a search on learned potentials and DFT's relaxations found. A mean or a change counts from the starting surface. RPBE, rev-vdW-DF2 and HSE06 are single points on the r²SCAN+rVV10 structures and lattice, and of those only rev-vdW-DF2 has dispersion. The cell keeps the untreated lattice, so a modified layer can be strained. Energies have no zero-point, thermal or spin–orbit terms, and none is a barrier. Against measurements, r²SCAN+rVV10 overbound atoms on metals by a mean 12% of their bonds (28% for halogens), where RPBE erred by 5%, and its shifts of levels were off by 38%. Both missed our marks. No binding energy was checked on a semiconductor."], "members": [{"member": "Ge(100)-(2×1), with one H on each dimer atom, at 6.3 per nm²", "note": "The added atoms lie on the surface, and break none of its back bonds.", "r²SCAN+rVV10": -0.62, "RPBE": -0.44, "rev-vdW-DF2": -0.65, "HSE06": -0.42}, {"member": "Si(100)-(2×1), with one H on each dimer atom, at 6.8 per nm²", "note": "The added atoms lie on the surface, and break none of its back bonds.", "r²SCAN+rVV10": -0.81, "RPBE": -0.57, "rev-vdW-DF2": -0.81, "HSE06": -0.6}, {"member": "Si₀.₅Ge₀.₅(100)-(2×1), with one H on each dimer atom, at 6.5 per nm²", "note": "The added atoms lie on the surface, and break none of its back bonds.", "r²SCAN+rVV10": -0.71, "RPBE": -0.5, "rev-vdW-DF2": -0.72, "HSE06": -0.5}, {"member": "diamond(100)-(2×1), with one H on each dimer atom, at 15.8 per nm²", "note": "Back bonds broken in the cell, besides those of the atoms that were exchanged: 24. Added atoms that lie beneath a neighbour: 0. Atoms other than H, N, O, S and halogens that lie over 1.2 Å from the starting places that they best match: 16 C (up to 3.6 Å; 16 lifted by over 1.5 Å, and at most 3.4). With so many moved, another matching of the atoms could give far fewer broken and new bonds. New bonds among the surface's own atoms: 8 C–C.", "r²SCAN+rVV10": 1.9, "RPBE": 2.07, "rev-vdW-DF2": 1.83, "HSE06": 2.27}], "agreement": {"margin": 0.03, "all methods": {"on_each_member's_sign": {"agree": 4, "disagree": 0}, "on_each_pair's_order": {"agree": 6, "disagree": 0}}, "RPBE against r²SCAN+rVV10": {"on_each_member's_sign": {"agree": 4, "disagree": 0}, "on_each_pair's_order": {"agree": 6, "disagree": 0}, "mean_difference": 0.2, "mean_absolute_difference_as_percent_of_the_mean_size": 19.8, "mean_absolute_difference_in_changes_between_members_as_percent_of_their_mean_size": 2.9}, "rev-vdW-DF2 against r²SCAN+rVV10": {"on_each_member's_sign": {"agree": 4, "disagree": 0}, "on_each_pair's_order": {"agree": 6, "disagree": 0}, "mean_difference": -0.0275, "mean_absolute_difference_as_percent_of_the_mean_size": 2.7, "mean_absolute_difference_in_changes_between_members_as_percent_of_their_mean_size": 2.8}, "HSE06 against r²SCAN+rVV10": {"on_each_member's_sign": {"agree": 4, "disagree": 0}, "on_each_pair's_order": {"agree": 6, "disagree": 0}, "mean_difference": 0.248, "mean_absolute_difference_as_percent_of_the_mean_size": 24.5, "mean_absolute_difference_in_changes_between_members_as_percent_of_their_mean_size": 6.2}}}, {"quantity": "the rise of the vacuum level over the slab's inside, in eV", "methods_and_checks": [{"for": ["Ge(100)-(2×1), with one H on each dimer atom, at 6.3 per nm²", "Si(100)-(2×1), with one H on each dimer atom, at 6.8 per nm²", "Si₀.₅Ge₀.₅(100)-(2×1), with one H on each dimer atom, at 6.5 per nm²"], "about": "r²SCAN+rVV10, on the lowest structures that a search on learned potentials and DFT's relaxations found. A mean or a change counts from the starting surface. RPBE, rev-vdW-DF2 and HSE06 are single points on the r²SCAN+rVV10 structures and lattice, and of those only rev-vdW-DF2 has dispersion. The cell keeps the untreated lattice, so a modified layer can be strained. Energies have no zero-point, thermal or spin–orbit terms, and none is a barrier. Against measurements, r²SCAN+rVV10 overbound atoms on metals by a mean 12% of their bonds (28% for halogens), where RPBE erred by 5%, and its shifts of levels were off by 38%. Both missed our marks. No binding energy was checked on a semiconductor."}, {"for": ["diamond(100)-(2×1), with one H on each dimer atom, at 15.8 per nm²"], "about": "r²SCAN+rVV10, on the lowest structures that a search on learned potentials and DFT's relaxations found. A mean or a change counts from the starting surface. RPBE, rev-vdW-DF2 and HSE06 are single points on the r²SCAN+rVV10 structures and lattice, and of those only rev-vdW-DF2 has dispersion. The cell keeps the untreated lattice, so a modified layer can be strained. Energies have no zero-point, thermal or spin–orbit terms, and none is a barrier. Against measurements, r²SCAN+rVV10 overbound atoms on metals by a mean 12% of their bonds (28% for halogens), where RPBE erred by 5%, and its shifts of levels were off by 38%. Both missed our marks. No binding energy was checked on a semiconductor. A rebuilt layer's shift of levels depends on the structure that its search ended in, which all the methods share. In 76 such layers a second search moved it by a mean 22% (0.24 eV) in r²SCAN+rVV10, and by up to 2 eV, with a change of sign. It moved 78 plain overlayers' shifts by a mean 4%, and seven of those by 0.05 to 0.5 eV."}], "members": [{"member": "Ge(100)-(2×1), with one H on each dimer atom, at 6.3 per nm²", "r²SCAN+rVV10": 1.58, "RPBE": 1.49, "rev-vdW-DF2": 1.48, "HSE06": 1.67}, {"member": "Si(100)-(2×1), with one H on each dimer atom, at 6.8 per nm²", "r²SCAN+rVV10": 1.07, "RPBE": 1.0, "rev-vdW-DF2": 1.02, "HSE06": 1.16}, {"member": "Si₀.₅Ge₀.₅(100)-(2×1), with one H on each dimer atom, at 6.5 per nm²", "r²SCAN+rVV10": 1.35, "RPBE": 1.27, "rev-vdW-DF2": 1.28, "HSE06": 1.44}, {"member": "diamond(100)-(2×1), with one H on each dimer atom, at 15.8 per nm²", "r²SCAN+rVV10": 2.9, "RPBE": 2.69, "rev-vdW-DF2": 2.55, "HSE06": 2.99}], "agreement": {"margin": 0.03, "all methods": {"on_each_member's_sign": {"agree": 4, "disagree": 0}, "on_each_pair's_order": {"agree": 6, "disagree": 0}}, "RPBE against r²SCAN+rVV10": {"on_each_member's_sign": {"agree": 4, "disagree": 0}, "on_each_pair's_order": {"agree": 6, "disagree": 0}, "mean_difference": -0.113, "mean_absolute_difference_as_percent_of_the_mean_size": 6.5, "mean_absolute_difference_in_changes_between_members_as_percent_of_their_mean_size": 7.5}, "rev-vdW-DF2 against r²SCAN+rVV10": {"on_each_member's_sign": {"agree": 4, "disagree": 0}, "on_each_pair's_order": {"agree": 6, "disagree": 0}, "mean_difference": -0.143, "mean_absolute_difference_as_percent_of_the_mean_size": 8.3, "mean_absolute_difference_in_changes_between_members_as_percent_of_their_mean_size": 16.3}, "HSE06 against r²SCAN+rVV10": {"on_each_member's_sign": {"agree": 4, "disagree": 0}, "on_each_pair's_order": {"agree": 6, "disagree": 0}, "mean_difference": 0.09, "mean_absolute_difference_as_percent_of_the_mean_size": 5.2, "mean_absolute_difference_in_changes_between_members_as_percent_of_their_mean_size": 0.0}}}]}